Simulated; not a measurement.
{"material": "amorphous Zr₀.₇La₀.₃O₁.₈₅ on Si", "family": "amorphous insulators on silicon, germanium and other cubic channels", "design": {"channel": "Si", "host": "Zr", "guest": "La", "share": 0.3, "nitrogen": 0}, "what": "one cell of amorphous Zr₀.₇La₀.₃O₁.₈₅", "formula": "La10Zr24O63", "method": "Quenched from the melt with the learned potential PET-MAD, which also gave the vibrations, and relaxed with its cell in r²SCAN (our DFT code). The gap with vibrations is from one snapshot, so its difference from the gap at rest is noisy. A gap is at Γ. It passes over one filled level for every 20 anions, and up to as many empty ones that are spread over fewer than ten atoms. The optical permittivity is from r²SCAN in VASP.", "check_against_measurements": {"summary": "This method failed its check, against internal photoemission from one group on 12 channels and photoemission from seven groups on silicon. Between channels, a change in the insulator's conduction edge over the channel's valence edge was 0.68 eV off (root mean square), where 0.5 was allowed and predicting no change gives 0.70. A change of insulator was 0.69 eV off for electrons, against 0.64, and 0.87 for holes, against 0.92. Without silica, both were about twice as far off as predicting no change. Against internal photoemission, the conduction edges of insulators other than silica lay 0.5 eV too low on silicon, on average, and 0.5 eV too high on germanium. Barriers for holes were 0.7 eV too high on average, and Al₂O₃'s and HfO₂'s on silicon 0.9 to 2.3 eV too high. Nine of the alloy channels weren't compared, SiGe among them. The channel's gap, which the barrier for electrons subtracts, is unchecked, as are the density, the permittivity and the bonds.", "properties": {}}, "caveats": ["By our own rule, a cell is partly crystallised if its cations' strongest Bragg peak is over half a perfect crystal's. Glassy ones have 0.15 to 0.4 of it, and some lie between.", "The hybrid's gaps of these glasses can miss those of real films by about 2 eV either way. Silica's is 9.9 eV against a measured 8.9 (Afanas'ev and Stesmans, 2000)."], "quench_ps": 14.7, "partly_crystallised": false, "density_g_cm3": 5.135, "optical_permittivity_zz": 4.015, "gap_ev": {"r2scan": 4.426, "hse06": 5.494, "dielectric_dependent_pbe0": 6.246, "dielectric_dependent_pbe0_with_vibrations": 5.833}, "cations": {"La": {"anions_around": 7.2, "median_bond_angstrom": 2.497}, "Zr": {"anions_around": 5.708, "median_bond_angstrom": 2.084}}, "largest_force_left_ev_angstrom": 0.042, "structure_from_learned_potential": {"lattice_angstrom": [[11.406, 0.0, 0.0], [0.0, 11.406, 0.0], [0.0, 0.0, 11.406]], "sites_fractional": [["O", 0.0423, 0.7196, 0.8154], ["La", 0.9154, 0.0831, 0.9984], ["La", 0.257, 0.4221, 0.3538], ["La", 0.5173, 0.1712, 0.4984], ["O", 0.9829, 0.8023, 0.5075], ["O", 0.0075, 0.3339, 0.3132], ["O", 0.4518, 0.7806, 0.3441], ["Zr", 0.6979, 0.8533, 0.0211], ["O", 0.5685, 0.3757, 0.5155], ["Zr", 0.3587, 0.4532, 0.9224], ["O", 0.3971, 0.7356, 0.802], ["O", 0.2054, 0.7519, 0.9678], ["La", 0.6116, 0.3417, 0.9884], ["O", 0.8086, 0.9802, 0.6274], ["O", 0.4409, 0.3263, 0.2916], ["O", 0.0893, 0.9517, 0.9621], ["O", 0.3739, 0.5547, 0.4936], ["Zr", 0.8934, 0.1391, 0.5602], ["O", 0.038, 0.2613, 0.9527], ["O", 0.9996, 0.1581, 0.1679], ["O", 0.6376, 0.4537, 0.1602], ["La", 0.8367, 0.556, 0.1687], ["O", 0.0647, 0.0696, 0.5782], ["Zr", 0.883, 0.6089, 0.8103], ["O", 0.3933, 0.2997, 0.9986], ["Zr", 0.5059, 0.6725, 0.4782], ["Zr", 0.3813, 0.2101, 0.1588], ["O", 0.2528, 0.6162, 0.2728], ["O", 0.7237, 0.1968, 0.5979], ["Zr", 0.5626, 0.6412, 0.8136], ["O", 0.199, 0.5337, 0.9304], ["O", 0.6874, 0.7539, 0.4802], ["O", 0.3386, 0.0409, 0.5969], ["O", 0.9488, 0.4517, 0.7873], ["Zr", 0.2669, 0.9266, 0.9986], ["Zr", 0.221, 0.1709, 0.5973], ["O", 0.8468, 0.738, 0.69], ["O", 0.5728, 0.0233, 0.679], ["O", 0.6385, 0.7837, 0.8729], ["Zr", 0.3697, 0.9139, 0.2638], ["O", 0.171, 0.2648, 0.735], ["O", 0.9149, 0.6136, 0.3639], ["O", 0.7295, 0.0124, 0.9152], ["Zr", 0.845, 0.6901, 0.5149], ["Zr", 0.0549, 0.3272, 0.1174], ["Zr", 0.6539, 0.9139, 0.5561], ["Zr", 0.2015, 0.6111, 0.1016], ["O", 0.2192, 0.8207, 0.6842], ["O", 0.3554, 0.8164, 0.1176], ["Zr", 0.0105, 0.2909, 0.781], ["O", 0.213, 0.9114, 0.3348], ["O", 0.8734, 0.8808, 0.0419], ["O", 0.718, 0.5429, 0.824], ["O", 0.6644, 0.222, 0.3285], ["O", 0.3546, 0.9744, 0.8618], ["Zr", 0.3791, 0.9015, 0.703], ["Zr", 0.6076, 0.3994, 0.3301], ["O", 0.5035, 0.5601, 0.9568], ["O", 0.7038, 0.2576, 0.8318], ["O", 0.8671, 0.348, 0.117], ["O", 0.5801, 0.5756, 0.3509], ["O", 0.5842, 0.9191, 0.1415], ["O", 0.4985, 0.4067, 0.791], ["La", 0.0098, 0.885, 0.6831], ["Zr", 0.2273, 0.6743, 0.8017], ["Zr", 0.6225, 0.0684, 0.2296], ["O", 0.4407, 0.0812, 0.2969], ["O", 0.2013, 0.2258, 0.4351], ["O", 0.3639, 0.2885, 0.583], ["O", 0.6298, 0.0033, 0.4163], ["O", 0.907, 0.1243, 0.3896], ["O", 0.7791, 0.103, 0.162], ["O", 0.1088, 0.5181, 0.4623], ["O", 0.793, 0.4041, 0.3513], ["O", 0.2155, 0.2795, 0.1899], ["O", 0.5525, 0.1813, 0.1098], ["Zr", 0.0146, 0.7847, 0.998], ["La", 0.1107, 0.0966, 0.3205], ["La", 0.7127, 0.3965, 0.6665], ["Zr", 0.7163, 0.0968, 0.7648], ["O", 0.9485, 0.3072, 0.5854], ["O", 0.9081, 0.139, 0.7678], ["O", 0.6948, 0.7008, 0.1129], ["O", 0.4959, 0.8235, 0.589], ["O", 0.5571, 0.5854, 0.6393], ["O", 0.291, 0.0471, 0.1276], ["Zr", 0.8432, 0.2424, 0.2644], ["La", 0.5046, 0.6465, 0.1642], ["O", 0.847, 0.5269, 0.5758], ["La", 0.1117, 0.7179, 0.367], ["O", 0.3487, 0.5127, 0.0982], ["Zr", 0.9561, 0.4401, 0.4488], ["Zr", 0.4217, 0.4468, 0.6313], ["O", 0.0687, 0.5006, 0.1415], ["O", 0.0686, 0.7392, 0.157], ["O", 0.3032, 0.523, 0.7416], ["O", 0.9005, 0.6437, 0.9814]]}, "structure_after_r2scan": {"lattice_angstrom": [[11.48, -0.121, -0.083], [-0.121, 11.479, 0.177], [-0.083, 0.177, 11.26]], "sites_fractional": [["O", 0.0468, 0.7176, 0.8078], ["La", 0.9216, 0.0821, 0.0059], ["La", 0.2547, 0.4051, 0.3693], ["La", 0.5127, 0.1689, 0.4945], ["O", 0.9843, 0.8131, 0.4873], ["O", 0.0037, 0.3463, 0.3144], ["O", 0.445, 0.7799, 0.3439], ["Zr", 0.7094, 0.8524, 0.0247], ["O", 0.5652, 0.3725, 0.5193], ["Zr", 0.3643, 0.4596, 0.9212], ["O", 0.4011, 0.7425, 0.8088], ["O", 0.206, 0.7518, 0.9654], ["La", 0.611, 0.3379, 0.9911], ["O", 0.8079, 0.985, 0.6416], ["O", 0.4405, 0.3188, 0.2993], ["O", 0.0894, 0.9498, 0.9493], ["O", 0.3741, 0.5565, 0.4911], ["Zr", 0.8868, 0.1452, 0.573], ["O", 0.0412, 0.2595, 0.9601], ["O", 0.0005, 0.1573, 0.1847], ["O", 0.6355, 0.4547, 0.1604], ["La", 0.8401, 0.5506, 0.1609], ["O", 0.0597, 0.0696, 0.5787], ["Zr", 0.8854, 0.6107, 0.799], ["O", 0.396, 0.3092, 0.0072], ["Zr", 0.507, 0.6727, 0.4761], ["Zr", 0.3768, 0.2105, 0.1629], ["O", 0.24, 0.5892, 0.2686], ["O", 0.7197, 0.1971, 0.602], ["Zr", 0.5681, 0.6507, 0.8078], ["O", 0.2004, 0.5314, 0.9231], ["O", 0.6891, 0.7603, 0.4747], ["O", 0.3428, 0.0486, 0.5981], ["O", 0.9452, 0.4516, 0.7937], ["Zr", 0.2667, 0.9298, 0.995], ["Zr", 0.2207, 0.17, 0.5938], ["O", 0.8522, 0.746, 0.6765], ["O", 0.5705, 0.017, 0.6838], ["O", 0.648, 0.789, 0.8707], ["Zr", 0.3637, 0.9151, 0.2646], ["O", 0.1669, 0.2625, 0.729], ["O", 0.9195, 0.6124, 0.3594], ["O", 0.7378, 0.0138, 0.9245], ["Zr", 0.8469, 0.6972, 0.5014], ["Zr", 0.0562, 0.3249, 0.1259], ["Zr", 0.6581, 0.9114, 0.5629], ["Zr", 0.1956, 0.6029, 0.0946], ["O", 0.2263, 0.8245, 0.6796], ["O", 0.3562, 0.8242, 0.1162], ["Zr", 0.013, 0.296, 0.7869], ["O", 0.2104, 0.8989, 0.3383], ["O", 0.8839, 0.8799, 0.0533], ["O", 0.7197, 0.5497, 0.8147], ["O", 0.6599, 0.2229, 0.3252], ["O", 0.3585, 0.9791, 0.8598], ["Zr", 0.3896, 0.9051, 0.7048], ["Zr", 0.6061, 0.4007, 0.3304], ["O", 0.5179, 0.557, 0.9469], ["O", 0.6984, 0.2547, 0.8341], ["O", 0.8584, 0.3429, 0.1156], ["O", 0.5781, 0.5756, 0.3507], ["O", 0.5958, 0.9139, 0.143], ["O", 0.4937, 0.392, 0.79], ["La", 0.0159, 0.8831, 0.6755], ["Zr", 0.2321, 0.6781, 0.7995], ["Zr", 0.6215, 0.0649, 0.2304], ["O", 0.4414, 0.0753, 0.3005], ["O", 0.1944, 0.1973, 0.4207], ["O", 0.3454, 0.3011, 0.5609], ["O", 0.6301, 0.0046, 0.4222], ["O", 0.8918, 0.1248, 0.4013], ["O", 0.7781, 0.1037, 0.1671], ["O", 0.1088, 0.513, 0.4748], ["O", 0.7889, 0.4031, 0.3571], ["O", 0.2225, 0.3024, 0.1806], ["O", 0.5445, 0.1748, 0.1095], ["Zr", 0.0169, 0.7843, 0.9945], ["La", 0.0796, 0.0569, 0.3473], ["La", 0.712, 0.3975, 0.6682], ["Zr", 0.7115, 0.0966, 0.7714], ["O", 0.9434, 0.3125, 0.5909], ["O", 0.9059, 0.1489, 0.7757], ["O", 0.7016, 0.6983, 0.1161], ["O", 0.5034, 0.8168, 0.5969], ["O", 0.5588, 0.5817, 0.6374], ["O", 0.2879, 0.0486, 0.1254], ["Zr", 0.838, 0.2442, 0.2682], ["La", 0.509, 0.6547, 0.1608], ["O", 0.8507, 0.537, 0.579], ["La", 0.1218, 0.7037, 0.3688], ["O", 0.357, 0.5353, 0.0856], ["Zr", 0.9529, 0.4442, 0.4531], ["Zr", 0.4229, 0.4454, 0.6314], ["O", 0.0526, 0.4994, 0.1171], ["O", 0.0744, 0.7336, 0.1539], ["O", 0.3166, 0.5327, 0.7408], ["O", 0.8938, 0.6545, 0.9704]]}, "run_times": ["r²SCAN and HSE06 on the channel's crystal in our DFT code (8 atoms): 26 s on 16 vCPUs (Intel Xeon).", "melt, quench and vibrations of the glass with PET-MAD, 6 runs (97 atoms): 1,274 to 2,112 s each on 4 vCPUs (AMD EPYC, Intel Xeon).", "r²SCAN relaxation of the glass in our DFT code, 6 runs (97 atoms): 145 to 419 s each on 16 vCPUs (AMD EPYC).", "levels of the glass in our DFT code, once with HSE06 and twice with dielectric-dependent PBE0, 6 runs (97 atoms): 240 to 477 s each on 16 vCPUs (AMD EPYC, Intel Xeon).", "melt and quench of the insulator on the channel with PET-MAD, 10 runs (218 atoms): 539 to 1,096 s each on 16 vCPUs (AMD EPYC, Intel Xeon).", "r²SCAN relaxation of the stack in our DFT code, 10 runs (218 atoms): 180 to 417 s each on 16 vCPUs (AMD EPYC, Intel Xeon)."]}